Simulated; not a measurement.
{"formula": "LiPb2BrCl4", "space_group": "C2/m", "property": "relaxed structure and formation energy", "method": {"name": "r²SCAN+rVV10", "program": "dft"}, "notes": ["The values with spin–orbit coupling rest on a further run, with no atom moved. All the others leave it out. In our tests on four compounds of Pb, formation energies lay 0.12 eV per atom below measured enthalpies on average without the coupling, and 0.03 below with it.", "The hull is built from a list of measured and predicted phases of these elements, in the same method. Most of those were relaxed by a learned potential and then loosely by DFT, which in a few left the potential's cell as it was.", "Without spin–orbit coupling, which lowers free atoms of Tl, Pb, Bi and Po, the cohesive energy is too high.", "A label such as Cl1 counts that element's sites, in the structure's order.", "The formation energy is relative to bcc Li, fcc Pb, solid Br₂ and Cl₂ molecules.", "Our list of phases has no other structure of this formula, so none was compared.", "Without spin–orbit coupling, the gap in r²SCAN+rVV10 of a halide of Tl or Pb is typically about 10% too narrow.", "With spin–orbit coupling a gap in r²SCAN+rVV10 is usually too narrow, so it needn't be nearer the real one than the gap without."], "structure": {"cell": {"a": 12.341, "b": 4.041, "c": 8.676, "beta": 113.65}, "sites": [["Li", "2a", 0, 0, 0], ["Pb", "4i", 0.1886, 0, 0.7237], ["Br", "2d", 0, 0.5, 0.5], ["Cl", "4i", 0.1573, 0, 0.3024], ["Cl", "4i", 0.3799, 0, 0.0577]], "relaxed_in": "r²SCAN+rVV10", "before_relaxation": {"source": "a calculated one from the Alexandria database", "space_group": "C2/m", "cell": {"a": 12.651, "b": 4.042, "c": 9.832, "beta": 117.84}, "sites": [["Li", "2a", 0, 0, 0], ["Pb", "4i", 0.1813, 0, 0.7492], ["Br", "2d", 0, 0.5, 0.5], ["Cl", "4i", 0.1655, 0, 0.2664], ["Cl", "4i", 0.3853, 0, 0.0643]]}}, "values": {"formation_energy_eV_per_atom": -1.525, "energy_above_hull_meV_per_atom": 34, "cohesive_energy_eV_per_atom": 3.34, "band_gap_eV": 3.55, "gap_is_direct": false, "least_direct_gap_eV": 3.69, "density_g_per_cm3": 5.39, "volume_Å3_per_atom": 24.77, "magnetic_order": "none", "formation_energy_with_spin_orbit_eV_per_atom": -1.448, "band_gap_with_spin_orbit_eV": 2.8, "least_direct_gap_with_spin_orbit_eV": 2.91, "dimensions_of_bonding": 3, "is_polar": false, "nearest_neighbours_Å": {"Li–Cl": 2.56, "Pb–Cl": 2.85, "Pb–Br": 3.1}, "neighbours": {"Li": "6 Cl (2 at 2.56 and 4 at 2.67 Å) [LiCl₆ octahedron, angles 82 to 98°]", "Pb": "5 Cl (2 at 2.85, 1 at 2.91 and 2 at 3.11 Å) and 2 Br at 3.10 Å [1 more Cl at 3.52 Å]", "Br": "4 Pb at 3.10 Å", "Cl1": "1 Li at 2.56 Å and 2 Pb at 2.85 Å", "Cl2": "2 Li at 2.67 Å and 3 Pb (1 at 2.91 and 2 at 3.11 Å)"}, "shortest_distances_of_other_pairs_Å": {"Li–Pb": 3.95}, "lowest_mixture_of_other_formulas": [{"formula": "PbCl2", "space_group": "Pnma", "share_of_atoms": 0.375, "formation_energy_eV_per_atom": -1.464, "structure_is_from": "the Materials Project"}, {"formula": "PbBrCl", "space_group": "Pnma", "share_of_atoms": 0.375, "formation_energy_eV_per_atom": -1.278, "structure_is_from": "the Materials Project"}, {"formula": "LiCl", "space_group": "Fm-3m", "share_of_atoms": 0.25, "formation_energy_eV_per_atom": -2.126, "structure_is_from": "the Materials Project"}], "energy_above_that_mixture_meV_per_atom": 34}, "notes_on_the_results": {"notes": ["DFT reaches this structure both by itself and after a learned potential has taken the relaxation's first steps. No distortion of lower symmetry was looked for, except any that an order of spins or orbitals brings, so the crystal may be unstable against one.", "Through its 6 Cl, Li shares edges with 2 Li and 6 Pb, and corners with 4 Pb. Through its 2 Br and 5 Cl, Pb shares faces with 2 Pb, edges with 3 Li and 3 Pb, and corners with 2 Li and 2 Pb.", "No moments survive from a start with parallel spins.", "The band gap is indirect, from the zone-boundary point k = (0, 0, 0.5) to the zone-boundary point k = (1, 0, 0). The least direct gap lies at the zone-boundary point k = (1, 0, 0). Here k is in the reciprocal axes of the conventional cell."], "on_the_method": {"known_error": "On compounds with a large volume per atom in our tests, it missed measured formation enthalpies by 0.06 eV per atom and volumes by 1.7% on average. Its competing phases and elements may have used any of our builds. Put on one zero, their energies agreed within 0.13 meV per atom in nine of ten, but about one magnetic run in fifty ended in another state."}}, "run_times": {"relaxation_and_ground_state": ["The learned potential PET-MAD, first guess at the structure, which DFT may not use (8 atoms): 9 s on 4 vCPUs (Intel Xeon).", "r²SCAN+rVV10 single point, 3 runs (8 atoms): from 5 s (36 k-points) to 12 s (48 k-points, spin-polarised) on 4 vCPUs (Intel Xeon), summing to 29 s.", "r²SCAN+rVV10 relaxation, 4 runs (8 atoms): from 6 s (54 k-points, 2 steps) to 15 s (48 k-points, 9 steps) on 4 vCPUs (Intel Xeon), summing to 45 s.", "r²SCAN+rVV10 relaxation (8 atoms, 216 k-points, 2 steps): 4 s on 16 vCPUs (AMD EPYC).", "r²SCAN+rVV10 single point with band energies (8 atoms, 54 k-points, bands at 106 k-points): 3 s on 16 vCPUs (AMD EPYC).", "r²SCAN+rVV10 single point with band energies (8 atoms, 54 k-points, bands at 28 k-points): 8 s on 4 vCPUs (Intel Xeon).", "r²SCAN+rVV10+SOC single point with band energies, 2 runs (8 atoms, 36 k-points): 4 s (bands at 7 k-points) and 10 s (with a search for the band edges over many further k-points) on 16 vCPUs (Intel Xeon).", "Together these used 12 vCPU-minutes."]}}